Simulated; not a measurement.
{"formula": "Sc6Ga2Al", "space_group": "Immm", "property": "relaxed structure and formation energy", "method": {"name": "r²SCAN", "program": "dft", "known_error": "On alloys and other crystals with few anions or none in our tests, it missed measured formation enthalpies by 0.05 eV per atom and volumes by 1.5% on average. Its competing phases and elements may have used any of our builds. Put on one zero, their energies agreed within 0.13 meV per atom in nine of ten, but about one magnetic run in fifty ended in another state."}, "notes": ["A learned potential took the relaxation's first steps, and DFT finished it. No distortion of lower symmetry was looked for, except any that an order of spins or orbitals brings, so the crystal may be unstable against one.", "The hull is built from a list of measured and predicted phases of these elements, in the same method. Most of those were relaxed by a learned potential and then loosely by DFT, which in a few left the potential's cell as it was.", "In our tests the cohesive energies of 22 transition metals missed by 0.4 eV per atom on average, and a compound carries its elements' errors in proportion.", "The states at the Fermi level are averaged over about 0.1 eV.", "A label such as Sc1 counts that element's sites, in the structure's order.", "The formation energy is relative to hcp Sc (ferromagnetic in r²SCAN, unlike the real metal; the moments lower that metal by about 40 meV per Sc atom), α-Ga and fcc Al.", "Our list of phases has no other structure of this formula, so none was compared."], "values": {"formation_energy_eV_per_atom": -0.466, "energy_above_hull_meV_per_atom": 23, "cohesive_energy_eV_per_atom": 4.18, "band_gap_eV": 0.0, "states_at_fermi_level_per_eV_per_atom": 0.52, "unenhanced_sommerfeld_coefficient_mJ_per_K2_per_mol_of_atoms": 1.22, "density_g_per_cm3": 3.72, "volume_Å3_per_atom": 21.65, "magnetic_order": "none", "dimensions_of_bonding": 3, "is_polar": false, "nearest_neighbours_Å": {"Ga–Ga": 2.45, "Sc–Ga": 2.66, "Sc–Al": 2.95}, "neighbours": {"Sc1": "3 Ga (1 at 2.66 and 2 at 2.90 Å), 1 Al at 3.19 Å and 9 Sc at 3.26 to 3.55 Å", "Sc2": "2 Ga at 2.73 and 2.97 Å, 2 Al at 2.96 and 3.07 Å and 9 Sc at 3.26 to 3.48 Å", "Sc3": "3 Ga at 2.85 Å, 2 Al at 2.95 and 3.45 Å and 9 Sc at 3.22 to 3.55 Å", "Ga1": "8 Sc (2 at 2.73, 2 at 2.85 and 4 at 2.90 Å), 1 Ga at 2.74 Å and 1 Al at 3.04 Å", "Ga2": "1 Ga at 2.45 Å and 8 Sc (2 at 2.66, 4 at 2.85 and 2 at 2.97 Å)", "Al1": "8 Sc (4 at 2.95 and 4 at 2.96 Å) and 2 Ga at 3.04 Å", "Al2": "12 Sc (4 at 3.07, 4 at 3.19 and 4 at 3.45 Å) [icosahedron]"}, "lowest_mixture_of_other_formulas": [{"formula": "Sc3Ga2", "space_group": "I4/mcm", "share_of_atoms": 0.556, "formation_energy_eV_per_atom": -0.643, "structure_is_from": "the Materials Project"}, {"formula": "Sc3Al", "space_group": "P6_3/mmc", "share_of_atoms": 0.444, "formation_energy_eV_per_atom": -0.295, "structure_is_from": "the Materials Project"}], "energy_above_that_mixture_meV_per_atom": 23}, "structure": {"cell": {"a": 8.822, "b": 8.966, "c": 9.856}, "sites": [["Sc", "8l", 0, 0.2049, 0.1799], ["Sc", "8m", 0.3026, 0, 0.2435], ["Sc", "8n", 0.3175, 0.2755, 0], ["Ga", "4e", 0.1554, 0, 0], ["Ga", "4i", 0, 0, 0.3757], ["Al", "2b", 0, 0.5, 0.5], ["Al", "2d", 0.5, 0, 0.5]], "relaxed_in": "r²SCAN", "before_relaxation": {"source": "a calculated one from the Alexandria database", "space_group": "Immm", "cell": {"a": 8.825, "b": 8.979, "c": 9.866}, "sites": [["Sc", "8l", 0, 0.2073, 0.1792], ["Sc", "8m", 0.3026, 0, 0.2445], ["Sc", "8n", 0.3165, 0.2754, 0], ["Ga", "4e", 0.155, 0, 0], ["Ga", "4i", 0, 0, 0.3744], ["Al", "2b", 0, 0.5, 0.5], ["Al", "2d", 0.5, 0, 0.5]]}}, "notes_on_the_results": {"notes": ["The relaxed crystal is itself among the listed phases, one from Alexandria.", "No lower state came from starting with parallel or opposed spins."]}, "run_times": {"relaxation_and_ground_state": ["The learned potential PET-MAD, first guess at the structure, which DFT may not use (18 atoms): 12 s on 4 vCPUs (AMD EPYC).", "r²SCAN single point, 3 runs (18 atoms): from 24 s (5×5×5 k-mesh, light settings) to 36 s (3×3×3 k-mesh, spin-polarised) on 4 vCPUs (AMD EPYC), summing to 85 s.", "r²SCAN single point, 9 runs: from 15 s (18 atoms, 256 k-points) to 46 s (18 atoms, 5×5×5 k-mesh, spin-polarised, light settings) on 16 vCPUs (AMD EPYC), summing to 3.4 min.", "r²SCAN relaxation (18 atoms, 96 k-points, 5 steps): 16 s on 16 vCPUs (AMD EPYC).", "r²SCAN single point with band energies (18 atoms, 5×5×5 k-mesh, bands at 102 k-points): 21 s on 16 vCPUs (AMD EPYC).", "Together these used 70 vCPU-minutes."]}}